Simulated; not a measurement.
{"formula": "CrNi8Ir2", "space_group": "C2/m", "property": "Bader charges", "method": {"name": "r²SCAN, with Bader's analysis of the density", "program": "our DFT code", "known_error": "In our tests on over 100 crystals, our DFT code's and VASP's mean charges of an element differed by 0.01 e in the median, and by about 0.3 e at most, in perchlorates, where our DFT code's match a calculation with all the electrons."}, "notes": ["Sites are numbered by element in the order of the structure's list, and are given only where an element's atoms differ by 0.05 e or more.", "A Bader charge is not an oxidation state: in a salt it's usually smaller, and in an alloy it also counts how the atoms share the space.", "Our own script averages the atoms' charges, and gives any maximum of the density on a bond between two like atoms of a non-metal or metalloid to those atoms.", "Electrons between the atoms, as in an electride, count as an atom's unless the density has a maximum there.", "The values leave out spin–orbit coupling.", "The remaining notes are on the crystal's structure and ground state.", "r²SCAN puts the magnetic metals Cr, Fe and Co too low in energy beside many of their compounds, so one that has been made can seem unstable, most of all where that element is among its competing phases.", "r²SCAN can give a metal moments that are too large, or that the real one lacks, and can choose the wrong order."], "structure": {"cell": {"a": 12.832, "b": 3.594, "c": 5.686, "beta": 105.85}, "sites": [["Cr", "2a", 0, 0, 0], ["Ni", "4i", 0.0876, 0, 0.4526], ["Ni", "4i", 0.1805, 0, 0.9132], ["Ni", "4i", 0.3665, 0, 0.8193], ["Ni", "4i", 0.4547, 0, 0.2721], ["Ir", "4i", 0.2748, 0, 0.3595]], "relaxed_in": "r²SCAN", "starting_structure": "a calculated one from the Alexandria database"}, "values": {"mean_charges_e": {"Cr": 0.87, "Ni": -0.01, "Ir": -0.39}, "charges_of_unlike_sites_e": {"Ni1": 0.04, "Ni2": 0.04, "Ni3": -0.04, "Ni4": -0.09}, "mean_basin_volumes_Å3": {"Cr": 9.9, "Ni": 10.7, "Ir": 15.4}}, "ground_state": {"method": "r²SCAN", "program": "our DFT code", "energy_above_hull_meV_per_atom": 94, "magnetic_order": "ferrimagnetic"}, "run_times": {"this_property": ["Our DFT code, r²SCAN single point with Bader charges (11 atoms, 800 k-points, spin-polarised): 2.0 min on 16 vCPUs (AMD EPYC)."]}}